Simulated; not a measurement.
{"formula": "HfZr2Pd4As4", "space_group": "Pm", "property": "electric field gradients and quadrupole couplings", "method": {"name": "r²SCAN", "program": "dft", "known_error": "In our tests on 74 crystals, 83 quadrupole couplings of various elements lay typically 10% from the measured ones, and within 25% four times in five, though small ones can be far off."}, "notes": ["The gradients are for atoms at rest. Vzz is the tensor's principal value of largest size. A coupling is the size of eQVzz/h, for the isotope's tabulated quadrupole moment Q (Stone, IAEA, INDC(NDS)-0833, 2021). A site's number counts its element's sites in the structure's order.", "Spin–orbit coupling is left out, which can move the gradients at and beside Hf. In our tests it moved some heavy elements' by next to nothing, and Bi's in Bi₂Se₃ by over half."], "caution": "Some of these results are doubtful; see the notes after them.", "values": {"sites": {"Hf": {"Vzz_1e21_V_per_m2": -7.56, "asymmetry": 0.02, "isotope": "177Hf", "quadrupole_coupling_size_MHz": 616, "highest_NQR_line_MHz": 132}, "Zr1": {"Vzz_1e21_V_per_m2": -3.3, "asymmetry": 0.29, "isotope": "91Zr", "quadrupole_coupling_size_MHz": 14.0, "highest_NQR_line_MHz": 4.14}, "Zr2": {"Vzz_1e21_V_per_m2": 4.86, "asymmetry": 0.83, "isotope": "91Zr", "quadrupole_coupling_size_MHz": 20.7, "highest_NQR_line_MHz": 5.62}, "Pd1": {"Vzz_1e21_V_per_m2": null}, "Pd2": {"Vzz_1e21_V_per_m2": null}, "Pd3": {"Vzz_1e21_V_per_m2": null}, "Pd4": {"Vzz_1e21_V_per_m2": null}, "As1": {"Vzz_1e21_V_per_m2": 2.5, "asymmetry": 0.93, "Vzz_axis": "at 60° to its shortest bond (to Pd)", "isotope": "75As", "quadrupole_coupling_size_MHz": 18.8, "highest_NQR_line_MHz": 10.7}, "As2": {"Vzz_1e21_V_per_m2": -15.3, "asymmetry": 0.89, "Vzz_axis": "towards a neighbouring Zr", "isotope": "75As", "quadrupole_coupling_size_MHz": 115, "highest_NQR_line_MHz": 64.7}, "As3": {"Vzz_1e21_V_per_m2": 11.5, "asymmetry": 0.08, "Vzz_axis": "towards a neighbouring Pd", "isotope": "75As", "quadrupole_coupling_size_MHz": 86.7, "highest_NQR_line_MHz": 43.4}, "As4": {"Vzz_1e21_V_per_m2": 6.36, "asymmetry": 0.48, "Vzz_axis": "at 19° to its shortest bond (to Pd)", "isotope": "75As", "quadrupole_coupling_size_MHz": 47.8, "highest_NQR_line_MHz": 24.8}}}, "structure": {"cell": {"a": 6.624, "b": 3.918, "c": 7.692, "beta": 90.29}, "sites": [["Hf", "1a", 0, 0, 0], ["Zr", "1a", 0.4944, 0, 0.1327], ["Zr", "1b", 0.9215, 0.5, 0.6223], ["Pd", "1a", 0.0881, 0, 0.3727], ["Pd", "1a", 0.6015, 0, 0.7507], ["Pd", "1b", 0.3051, 0.5, 0.8722], ["Pd", "1b", 0.8208, 0.5, 0.2507], ["As", "1a", 0.2048, 0, 0.6858], ["As", "1a", 0.6832, 0, 0.4371], ["As", "1b", 0.2207, 0.5, 0.1952], ["As", "1b", 0.7124, 0.5, 0.9374]], "relaxed_in": "r²SCAN", "starting_structure": "a calculated one from the Open Quantum Materials Database"}, "ground_state": {"method": "r²SCAN", "program": "dft", "energy_above_hull_meV_per_atom": 0, "magnetic_order": "none"}, "notes_on_the_results": {"notes": ["In 10²¹ V/m², Vzz comes out as −2.78 (asymmetry 0.08) at Pd1, −3.25 (asymmetry 0.32) at Pd2, +1.96 (asymmetry 0.38) at Pd3 and +3.49 (asymmetry 0.04) at Pd4. That isn't given as a value, since it's what is left of large parts that cancel, on which our codes have disagreed.", "By Löwdin's projections, As2's p orbital along the axis of Vzz holds 1.34 electrons, and the two across it 1.20 each on average; As3's p orbital along the axis of Vzz holds 1.20 electrons, and the two across it 1.30 each on average; As4's p orbital along the axis of Vzz holds 1.27 electrons, and the two across it 1.30 each on average. These counts move charge from anions to cations, so they compare only between sites with like neighbours, and to about 0.03 electron. In our tests an imbalance of under 0.2 electron followed the gradient poorly.", "At Hf, Zr1 and Zr2, a coarser mesh of k-points may change the gradient by up to a quarter, or by 0.04 × 10²¹ V/m² where it is small.", "Where the asymmetry is near 1, Vzz's sign and axis say little."]}, "run_times": {"this_property": ["r²SCAN single point with electric field gradients, 2 runs (11 atoms): 30 s (450 k-points) and 54 s (924 k-points) on 16 vCPUs (AMD EPYC).", "r²SCAN single point (11 atoms, 450 k-points): 36 s on 16 vCPUs (AMD EPYC).", "Together these used 32 vCPU-minutes."]}}